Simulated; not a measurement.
{"formula": "C4H4CaO6", "space_group": "C2/c", "property": "relaxed structure and formation energy", "method": {"name": "r²SCAN+rVV10", "program": "dft", "known_error": "On molecular and organic crystals with hydrogen in our tests, none with a Hubbard U, it put 14 formation energies 0.1 eV per atom below their measured enthalpies, and made volumes 5% too small, on average. Its competing phases and elements may have used any of our builds. Put on one zero, their energies agreed within 0.13 meV per atom in nine of ten, but about one magnetic run in fifty ended in another state."}, "notes": ["The hull is built from a list of measured and predicted phases of these elements, in the same method. Most of those were relaxed by a learned potential and then loosely by DFT, which in a few left the potential's cell as it was.", "The formation energy leaves out zero-point energy, which matters with so much hydrogen.", "An organic compound can lie far above the hull and still keep, since its bonds change only over high barriers.", "The groups are judged by their atoms' distances, and leave out bonds to metals.", "A label such as H1 counts that element's sites, in the structure's order.", "The formation energy is relative to fcc Ca, H₂ molecules, graphite and O₂ molecules.", "Another structure of this formula may hold other molecules, as an isomer does, and then isn't a form of the same compound.", "The gap in r²SCAN+rVV10 is typically 20 to 30% too narrow, by our tests."], "structure": {"cell": {"a": 17.462, "b": 7.839, "c": 9.404, "beta": 121.6}, "sites": [["Ca", "8f", 0.1249, 0.2308, 0.2989], ["H", "8f", 0.0745, 0.4044, 0.8511], ["H", "8f", 0.1313, 0.1044, 0.9347], ["H", "8f", 0.1549, 0.4186, 0.6509], ["H", "8f", 0.2298, 0.2237, 0.8866], ["C", "8f", 0.0262, 0.305, 0.5317], ["C", "8f", 0.1146, 0.351, 0.6906], ["C", "8f", 0.1656, 0.1863, 0.7763], ["C", "8f", 0.1886, 0.088, 0.6638], ["O", "8f", 0.0329, 0.2305, 0.419], ["O", "8f", 0.0482, 0.3393, 0.9859], ["O", "8f", 0.1048, 0.4605, 0.7988], ["O", "8f", 0.1152, 0.0805, 0.8193], ["O", "8f", 0.1695, 0.0676, 0.1419], ["O", "8f", 0.2261, 0.1683, 0.5999]], "relaxed_in": "r²SCAN+rVV10", "before_relaxation": {"source": "a measured one from the Crystallography Open Database", "space_group": "C2/c", "cell": {"a": 17.593, "b": 7.906, "c": 9.462, "beta": 121.07}, "sites": [["Ca", "8f", 0.1253, 0.2308, 0.2986], ["H", "8f", 0.082, 0.412, 0.837], ["H", "8f", 0.126, 0.101, 0.905], ["H", "8f", 0.1491, 0.413, 0.651], ["H", "8f", 0.2189, 0.222, 0.87], ["C", "8f", 0.0259, 0.3027, 0.5307], ["C", "8f", 0.1135, 0.3501, 0.6863], ["C", "8f", 0.1641, 0.1877, 0.7731], ["C", "8f", 0.189, 0.0885, 0.6643], ["O", "8f", 0.0323, 0.2322, 0.4175], ["O", "8f", 0.0474, 0.3343, 0.9839], ["O", "8f", 0.1038, 0.4604, 0.7945], ["O", "8f", 0.1131, 0.0806, 0.8134], ["O", "8f", 0.1717, 0.0658, 0.1457], ["O", "8f", 0.2258, 0.1685, 0.6001]]}}, "values": {"formation_energy_eV_per_atom": -1.263, "energy_above_hull_meV_per_atom": 133, "cohesive_energy_eV_per_atom": 5.23, "band_gap_eV": 4.99, "gap_is_direct": false, "least_direct_gap_eV": 5.04, "density_g_per_cm3": 2.28, "volume_Å3_per_atom": 9.14, "magnetic_order": "none", "covalent_groups_of_non_metals_per_formula_unit": {"C4H4O6": 1}, "dimensions_of_bonding": 3, "is_polar": false, "nearest_neighbours_Å": {"H–O": 0.99, "H–C": 1.09, "C–O": 1.25, "Ca–O": 2.37}, "neighbours": {"Ca": "8 O at 2.37 to 2.65 Å", "H1 and H2": "1 O at 0.99 to 1.00 Å, facing 1 O at 1.64 to 1.72 Å (O–H···O 159 to 163°)", "H3 and H4": "1 C at 1.09 to 1.10 Å", "C1 and C4": "2 O at 1.25 to 1.27 Å (122 to 124° apart) and 1 C at 1.52 to 1.53 Å", "C2 and C3": "1 H at 1.09 to 1.10 Å, 1 O at 1.41 Å and 2 C at 1.52 to 1.53 Å", "O1 and O6": "1 C at 1.26 to 1.27 Å and 2 Ca at 2.39 to 2.48 Å", "O2 and O5": "1 C at 1.25 Å and 1 Ca at 2.37 to 2.65 Å", "O3 and O4": "1 H at 0.99 to 1.00 Å, 1 C at 1.41 Å and 1 Ca at 2.45 to 2.46 Å"}, "shortest_distances_of_other_pairs_Å": {"Ca–C": 2.89, "Ca–Ca": 3.96}, "lowest_mixture_of_other_formulas": [{"formula": "CaCO3·6H2O", "space_group": "C2/c", "share_of_atoms": 0.511, "formation_energy_eV_per_atom": -1.38, "structure_is_from": "the Materials Project"}, {"formula": "CaCO3", "space_group": "Pnma", "share_of_atoms": 0.222, "formation_energy_eV_per_atom": -2.484, "structure_is_from": "the Materials Project"}, {"formula": "C", "share_of_atoms": 0.167}, {"formula": "CO2", "space_group": "Pa-3", "share_of_atoms": 0.1, "formation_energy_eV_per_atom": -1.384, "structure_is_from": "the Materials Project"}], "energy_above_that_mixture_meV_per_atom": 133}, "measured": ["Measured at 298 K: a = 17.593 Å, b = 7.906 Å, c = 9.462 Å and β = 121.07° (Journal of the American Chemical Society, 2009; COD 4105176). The relaxed volume is 2.7% smaller. In the measured cell, the relaxed fractional coordinates put every atom but H within 0.05 Å of its measured place, and every H within 0.25 Å. A measured place of H is often rough, above all where it was found with X-rays, which hardly see H and put it too near the atom that it is bonded to.", "Measured: volume 9.39 Å³/atom (298 K, diffraction)."], "notes_on_the_results": {"notes": ["DFT reaches this structure both by itself and after a learned potential has taken the relaxation's first steps. No distortion of lower symmetry was looked for, except any that an order of spins or orbitals brings, so the crystal may be unstable against one.", "Through its 8 O, Ca shares edges with 2 Ca. That count leaves out C.", "Another structure of this formula, a measured one (COD 3500038) in space group C222_1, lies 2 meV per atom above the crystal, which counts as a tie, and its volume is about 3% smaller.", "The relaxed crystal is itself among the listed phases, and the Materials Project or the COD lists a sample in its space group.", "No moments survive from a start with parallel spins.", "The band gap is indirect, from a point near k = (0, 0.5, 0) to Γ. The least direct gap lies at the zone-boundary point k = (1, 0, 0). Here k is in the reciprocal axes of the conventional cell."]}, "run_times": {"relaxation_and_ground_state": ["The learned potential PET-MAD, first guess at the structure, which DFT may not use (60 atoms): 36 s on 4 vCPUs (AMD EPYC).", "r²SCAN+rVV10 single point, 3 runs (60 atoms): from 14 s to 15 s (both of those: 24 k-points, spin-polarised) on 16 vCPUs (AMD EPYC), summing to 43 s.", "r²SCAN+rVV10 relaxation, 2 runs (60 atoms, 9 steps): 20 s (24 k-points) and 20 s (16 k-points) on 16 vCPUs (AMD EPYC).", "r²SCAN+rVV10 single point with band energies, 3 runs (60 atoms, 24 k-points): from 13 s (bands at 15 k-points) to 56 s (bands at 64 k-points) on 16 vCPUs, summing to 83 s.", "Together these used 47 vCPU-minutes."]}}